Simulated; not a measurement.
{"formula": "BaZnOTe", "space_group": "P6_3mc", "property": "refractive index and optical absorption", "method": {"name": "r²SCAN+rVV10 by independent particles, moved to HSE06's gap, without excitons, local fields, phonons or spin–orbit coupling", "program": "dft", "known_error": "In our tests on 54 crystals with direct gaps over 1.2 eV, it missed the refractive index measured below the gap by 3% on average, while Abbe numbers were about a quarter too high, and absorption near the edge was often only half the measured."}, "notes": ["If p, d or f levels of Te form a band edge, spin–orbit coupling mixes them, which can shrink the spread between polarisations.", "The onsets share the error of HSE06's gap. In our tests on 150 semiconductors to which it gave 1 to 4 eV, HSE06 missed the measured gap by 0.3 eV on average, and was up to about 1 eV too narrow in ionic ones.", "The remaining notes are on the crystal's structure and ground state.", "The gap of an oxide of Zn, Cd, In or tetravalent Sn in r²SCAN+rVV10 is often half the real one.", "With spin–orbit coupling a gap in r²SCAN+rVV10 is usually too narrow, so it needn't be nearer the real one than the gap without."], "caution": "Some of these results are doubtful; see the notes after them.", "structure": {"cell": {"a": 4.306, "c": 12.624}, "sites": [["Ba", "2b", "1/3", "2/3", 0], ["Zn", "2b", "1/3", "2/3", 0.3008], ["O", "2b", "1/3", "2/3", 0.4503], ["Te", "2a", 0, 0, 0.2207]], "relaxed_in": "r²SCAN+rVV10", "starting_structure": "a calculated one from the Open Quantum Materials Database"}, "values": {"refractive_index_at_long_wavelengths": 2.38, "electronic_permittivity": 5.67, "refractive_index_at_589_nm": 2.55, "refractive_index_at_589_nm_by_polarisation": {"across c": 2.68, "along c": 2.27}, "birefringence_at_long_wavelengths": 0.29, "birefringence_at_589_nm": 0.41, "abbe_number": 9.3, "onset_of_direct_absorption_at_1_per_μm_eV": 2.83, "onset_above_band_gap_eV": 0.02, "onset_of_direct_absorption_at_10_per_μm_eV": 3.31, "direct_absorption_at_589_nm_per_μm": 0, "efficiency_of_an_ideal_solar_cell_0.5_μm_thick_by_direct_absorption_percent": 6.6}, "ground_state": {"method": "r²SCAN+rVV10", "program": "dft", "energy_above_hull_meV_per_atom": 48, "magnetic_order": "none"}, "notes_on_the_results": {"notes": ["Every transition is moved up by 0.43 eV, which makes the least direct gap 2.81 eV, as in HSE06. That is also its band gap.", "The transition across r²SCAN+rVV10's least direct gap, at Γ, is allowed: its Kane energy 2|p|²/m is 10.53 eV, as a mean over polarisations (16 across c and 0.00 along c). That is summed over the 2 transitions within about 0.03 eV of the lowest.", "Some polarisation reaches 1 per μm at 2.82 eV, and at 4.13 eV all of them do, a spread of 1.31 eV. By axis, it is first reached at 2.82 eV across c and 4.13 eV along c.", "Up to 10 eV, the mean ε₂, smoothed by 0.1 eV, has peaks of 9.6 at 4.3 eV and 8.5 at 5.6 eV.", "Sunlight (AM1.5G) offers 3.0 mA/cm² above the band gap of 2.81 eV, of which a film 500 nm thick on a mirror, with no reflection at its front, absorbs 2.9. With only the radiative loss of a perfect absorber with that gap, a film's efficiency would be 6.6%.", "Spin–orbit coupling, which is left out, narrows the least direct gap by 0.28 eV, and may move the onsets by as much. The Abbe number would be lower, with the edge so near to blue light.", "The remaining notes are on the crystal's structure and ground state.", "The crystal's relaxation began in space group Cmc2_1 with 8 atoms in the primitive cell, and ended within 0.03 Å of the higher symmetry of space group P6_3mc.", "Another structure of this formula, one from Alexandria in space group P6_3mc too but with its atoms arranged differently, lies 14 meV per atom below the crystal."]}, "run_times": {"this_property": ["HSE06 single point with band energies (8 atoms, 42 k-points, bands at 4 k-points): 17 s on 16 vCPUs (AMD EPYC).", "r²SCAN+rVV10 single point with independent-particle optics (8 atoms, 96 k-points, 48-point k-mesh for the optics, 92 bands, k·p interpolation between the k-points): 48 s on 4 vCPUs (AMD EPYC).", "r²SCAN+rVV10 single point with independent-particle optics (8 atoms, 96 k-points, 1 k-point for the optics, 25 empty bands): 31 s on 4 vCPUs (AMD EPYC).", "Together these used 9.8 vCPU-minutes."]}}